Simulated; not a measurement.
{"formula": "GaAlSb2", "space_group": "P-4m2", "property": "band gap's change with temperature", "method": {"name": "the non-adiabatic theory of Allen, Heine and Cardona, with r²SCAN's electrons and harmonic phonons from displaced atoms in a supercell, and a learned potential's thermal expansion", "program": "VASP 6.6.1, with our DFT code for the Born charges, the electronic permittivity and the expansion's effect on the gap; UPET 0.3.1 for the learned potentials; phonopy 4.13.0 to test the phonons; and our own scripts for the force constants, the longest polar waves, Fröhlich's estimate and the expansion", "known_error": "In our tests on tetrahedral group IV, III–V and II–VI semiconductors, 12 slopes near 300 K were typically 12% off measurement, mostly too gentle, and 15 zero-point shifts 40% off (most against the values in Miglio et al., arXiv:2011.12765), mostly too large in size, but other crystals may err far more: in LiH the method missed nearly all of the gap's measured fall from 0 to 300 K."}, "notes": ["Each shift, and each change of the cell, is from the static crystal, whose atoms are at rest. A band edge's shift is positive upward in energy. The edges' wave vectors are the ground state's, and a real or warm crystal may order its valleys otherwise. Excitons, spin–orbit coupling and the phonons' anharmonicity are left out.", "The thermal expansion is by the quasi-harmonic approximation to first order, in the learned potential PET-OMAD, on a structure that the potential relaxed and DFT didn't. Its strains are put on the cell that is given, and DFT gives their effect on the gap.", "Such potentials' expansions are typically 10 to 20% off measurement, and sometimes far more, and they often err on which axis expands more.", "The phonons were calculated in one supercell, of 64 atoms and with one wave vector for its electrons, and interpolated to a mesh of 28×28×20, with a correction for longer polar waves.", "With Sb, spin–orbit coupling can change an edge and its shift.", "The vibrations are calculated without rVV10, in the cell that was relaxed with it.", "Fröhlich's binding, αħω, is what the field of the polar phonons alone would give a carrier at its band edge, and is only for comparison. Its mass is the square of the mean of √m over directions and over the edge's bands, a polar phonon's energy from the edge.", "The gap at 300 K is the ground state's gap without spin–orbit coupling plus the shift, so it has that gap's error.", "The remaining notes are on the crystal's structure and ground state.", "Without spin–orbit coupling, a narrow gap in r²SCAN+rVV10 of a compound of Sb, Te, Hg or Tl can be too wide as well as too narrow.", "With spin–orbit coupling a gap in r²SCAN+rVV10 is usually too narrow, so it needn't be nearer the real one than the gap without."], "values": {"slope_at_300_K_meV_per_K": -0.29, "zero_point_shift_meV": -39, "shift_at_300_K_meV": -101, "change_from_0_to_300_K_meV": -62, "band_gap_at_300_K_in_r²SCAN+rVV10_eV": 0.64, "by_vibrations_at_a_fixed_lattice": {"slope_at_300_K_meV_per_K": -0.28, "zero_point_shift_meV": -31, "shift_at_300_K_meV": -95}, "by_thermal_expansion": {"slope_at_300_K_meV_per_K": -0.01, "zero_point_shift_meV": -8, "shift_at_300_K_meV": -6}, "valence_edge_at_a_fixed_lattice": {"at": "Γ", "slope_at_300_K_meV_per_K": 0.15, "zero_point_shift_meV": 18, "shift_at_300_K_meV": 51}, "conduction_edge_at_a_fixed_lattice": {"at": "R", "slope_at_300_K_meV_per_K": -0.13, "zero_point_shift_meV": -13, "shift_at_300_K_meV": -44}, "frohlich_coupling": {"hole": 0.088, "electron": 0.055}, "frohlich_binding_meV": {"hole": 3, "electron": 2}, "frohlich_mass_m_e": {"hole": 0.35, "electron": 0.14}, "mean_electronic_permittivity": 12.4, "mean_static_permittivity": 13.6, "mean_polar_phonon_meV": 33, "mean_phonon_meV": 22, "rms_displacement_along_one_axis_pm": {"Al": {"0 K": 5.4, "300 K": 10.4}, "Ga": {"0 K": 4.5, "300 K": 10.5}, "Sb": {"0 K": 3.9, "300 K": 9.7}}, "volume_change_in_a_learned_potential_percent": {"0 K": 0.33, "300 K": 0.32}, "axes_change_at_300_K_in_a_learned_potential_percent": {"a": 0.13, "c": 0.06}}, "structure": {"cell": {"a": 4.338, "c": 6.129}, "sites": [["Ga", "1a", 0, 0, 0], ["Al", "1c", 0.5, 0.5, 0.5], ["Sb", "2g", 0, 0.5, 0.2487]], "relaxed_in": "r²SCAN+rVV10", "starting_structure": "an ordered model of a disordered alloy, made by putting other elements into a structure from the Materials Project or the Crystallography Open Database and relaxing it with the learned potential PET-OMat"}, "ground_state": {"method": "r²SCAN+rVV10", "program": "our DFT code", "energy_above_hull_meV_per_atom": 4, "band_gap_eV": 0.74, "band_gap_with_spin_orbit_eV": 0.53, "magnetic_order": "none"}, "notes_on_the_results": {"notes": ["A second learned potential, PET-MAD, gives its own expansion, likewise of a structure that it relaxed, which moves the gap by −9 meV at 0 K and −15 meV at 300 K, with a slope of −0.038 meV/K.", "Halving that mesh moves the shifts at 0 and 300 K by 1 and 0 meV, and the slope by 0.01 meV/K.", "In VASP's runs for the vibrations, the gap between the wave vectors of the ground state's edges is 0.75 eV before any shift."]}, "run_times": {"this_property": ["Our DFT code, r²SCAN single point (4 atoms, 245 k-points): 5 s on 4 vCPUs (AMD EPYC).", "Our DFT code, r²SCAN DFPT permittivity and Born charges with their ground state (4 atoms, 245 k-points, 1,568-point k-mesh for the density and further k-points of its own for the field's response): 80 s on 4 vCPUs (AMD EPYC).", "The learned potential PET-OMAD, relaxation, and quasi-harmonic phonons in supercells (4-atom unit cell): 52 s on 4 vCPUs (Intel Xeon).", "Our DFT code, r²SCAN+rVV10 single point, 7 runs (4 atoms, 360 k-points): 7 to 8 s each on 4 vCPUs (AMD EPYC), summing to 53 s.", "Our DFT code, r²SCAN+rVV10 single point with band energies, 7 runs (4 atoms, 245 k-points, bands at 42 k-points): 8 to 9 s each on 4 vCPUs (AMD EPYC), summing to 57 s.", "The learned potential PET-MAD, relaxation, and quasi-harmonic phonons in supercells (4-atom unit cell): 74 s on 4 vCPUs (Intel Xeon)."]}}